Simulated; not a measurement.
{"formula": "Ca2Au7Zn", "space_group": "P-4m2", "property": "orbital make-up of the electronic states", "method": {"name": "r²SCAN, with Löwdin's projections of the states", "program": "our DFT code", "known_error": "In our tests on 61 crystals, our DFT code and VASP agreed within 0.05 eV on a centre and 1 point on a share nine times in ten, but another choice of orbitals often changes a share by 10 to 60% of itself, and typically moves a centre by 0.1 eV, or by 0.3 for an early metal's d and 0.7 for a metal's p."}, "notes": ["Our DFT code projects the states on free atoms' orbitals, made orthogonal by Löwdin's method, and our own script averages over energy, so counts and shares are approximate.", "A shell's centre is the mean energy of the middle 80% of its filled states, over all its element's atoms, and its marks are the means around their 10% and 90% points. Its count includes its share of the bonds, so a formally empty shell has one too.", "In our tests against measurement (in arXiv:1505.05245 and arXiv:2007.11150), r²SCAN put the d states of Zn and Cd 1.6 to 3.2 eV too high.", "Energies are from the Fermi level, and states are counted down to −12 eV, or −17 for Zn 3d. A shell may have gaps between its marks, so its centre is a mean and needn't be a level. Weight in a distant band can pull a mark far out, and the centre too.", "Densities of states are of both spins, and are converged to about 5%, except beside narrow peaks and in dips. Those at the Fermi level are averaged over about 0.1 eV, so beside a steep edge they take in its tail.", "The empty d shell of Ca is projected on for the shares, and not for the counts.", "The d shell of Ca is wide enough to take in part of the neighbours' states, so its weight at the Fermi level can be too high.", "These states are calculated without spin–orbit coupling, which would split Au 5d."], "caution": "Some of these results are doubtful; see the notes after them.", "values": {"filled_shells": {"Au 5d": {"electrons_per_atom": 9.8, "centre_eV": -4.54, "lower_mark_eV": -6.1, "upper_mark_eV": -2.8}, "Zn 3d": {"electrons_per_atom": 10.0, "centre_eV": -7.53, "lower_mark_eV": -7.7, "upper_mark_eV": -6.7}}, "states_at_the_fermi_level_per_eV_per_atom": 0.39, "mean_states_per_eV_per_atom_in_ranges_from_the_fermi_level": {"−1.5 to 0 eV": 0.26, "−0.3 to 0 eV": 0.44, "0 to 0.3 eV": 0.35, "0 to 1.5 eV": 0.37}, "shares_at_the_fermi_level_percent": {"Ca 3d": 18, "Au 5d": 15, "the rest": 67}, "states_at_the_fermi_level_per_eV_per_atom_of_its_element": {"Ca 3d": 0.36, "Au 5d": 0.081, "Zn 3d": 0.008}}, "structure": {"cell": {"a": 3.956, "c": 13.3}, "sites": [["Ca", "2g", 0, 0.5, 0.2494], ["Au", "1a", 0, 0, 0], ["Au", "1b", 0.5, 0.5, 0], ["Au", "1c", 0.5, 0.5, 0.5], ["Au", "2g", 0, 0.5, 0.6452], ["Au", "2g", 0, 0.5, 0.8469], ["Zn", "1d", 0, 0, 0.5]], "relaxed_in": "r²SCAN", "starting_structure": "a calculated one from the Alexandria database"}, "ground_state": {"method": "r²SCAN", "program": "our DFT code", "energy_above_hull_meV_per_atom": 72, "magnetic_order": "none"}, "notes_on_the_results": {"notes": ["Within 1.5 eV of the Fermi level the density of states, per eV and atom and averaged over about 0.1 eV, is highest (0.44) at −0.15 eV. Within 1.5 eV of the Fermi level it is lowest (0.16) at −0.55 eV.", "The rest of the states lies in shells that aren't named, such as most elements' outer s, or in no orbital, as between the atoms. At the Fermi level it is so large that the named shells are a poor description. Most metals' empty p shells aren't projected on, so their neighbours' counts and shares take in part of that weight."]}, "run_times": {"this_property": ["Our DFT code, r²SCAN single point with density of states, 2 runs (10 atoms, 243 k-points, 1,445-point k-mesh for the density of states): 19 to 60 s each on 16 vCPUs.", "Of these, the runs added for the analysis of the shells (methods run: r²SCAN) used 16 vCPU-minutes.", "Of these, the runs added for the analysis of the Fermi level (methods run: r²SCAN) used 5.1 vCPU-minutes.", "A calculation may also rest on runs that weren't added for it."]}}